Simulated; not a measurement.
{"formula": "C12H10Br2N2Zn", "space_group": "P-1", "property": "spin–orbit splittings at the band edges", "method": {"name": "r²SCAN with spin–orbit coupling", "program": "dft", "known_error": "In our tests on 11 semiconductors with no atom heavier than tellurium, r²SCAN's split-off energies were typically 5% under the measured ones (in Carrier and Wei, arXiv:cond-mat/0403409), while its gaps are usually too narrow, and its spin splittings have had only one test against measurement (Sakano et al., arXiv:1205.3005)."}, "notes": ["The bands, and so the gap, were made self-consistent with spin–orbit coupling, with no atom moved.", "The crystal has an inversion, which with time reversal keeps every level twofold, so no band's spins are split.", "Coordinates of k are in the reciprocal axes of the conventional cell.", "The remaining notes are on the crystal's structure and ground state.", "In a crystal of molecules, the gap in r²SCAN+rVV10 was typically 35 to 45% narrower than by G₀W₀ in our tests."], "structure": {"cell": {"a": 7.673, "b": 8.737, "c": 10.043, "alpha": 103.2, "beta": 100.6, "gamma": 98.32}, "sites": [["N", "2i", 0.1803, 0.0805, 0.2991], ["N", "2i", 0.251, 0.9469, 0.051], ["H", "2i", 0.1121, 0.5177, 0.39], ["H", "2i", 0.1194, 0.3553, 0.5693], ["H", "2i", 0.1588, 0.0747, 0.4993], ["H", "2i", 0.1506, 0.3894, 0.1524], ["H", "2i", 0.2275, 0.1613, -0.0044], ["H", "2i", 0.2608, 0.0446, 0.8093], ["H", "2i", 0.3434, 0.6707, 1.0158], ["H", "2i", 0.3444, 0.8892, 0.603], ["H", "2i", 0.428, 0.5162, 0.8061], ["H", "2i", 0.4267, 0.6261, 0.5987], ["Zn", "2i", 0.215, 0.8531, 0.2172], ["C", "2i", 0.129, 0.3942, 0.3648], ["C", "2i", 0.1322, 0.3055, 0.4632], ["C", "2i", 0.1559, 0.1478, 0.4253], ["C", "2i", 0.152, 0.3239, 0.2321], ["C", "2i", 0.1808, 0.1675, 0.2037], ["C", "2i", 0.2215, 0.0911, 0.0718], ["C", "2i", 0.2959, 0.8668, 0.9273], ["C", "2i", 0.2958, 0.9289, 0.8103], ["C", "2i", 0.3433, 0.7179, 0.9248], ["C", "2i", 0.3417, 0.8409, 0.693], ["C", "2i", 0.3905, 0.6314, 0.8072], ["C", "2i", 0.3889, 0.6924, 0.6908], ["Br", "2i", 0.0671, 0.3222, 0.8324], ["Br", "2i", 0.4502, 0.7574, 0.3342]], "relaxed_in": "r²SCAN+rVV10", "starting_structure": "a measured one from the Crystallography Open Database"}, "values": {"r²SCAN_gap_without_the_coupling_eV": 2.19, "r²SCAN_gap_with_the_coupling_eV": 2.18, "valence_top_at": "near k = (0.5, 0.33, −0.33)", "conduction_bottom_at": "Γ", "valence_spin_splitting_meV": 0, "valence_spin_splitting_coefficient_α_eV_Å": 0, "conduction_spin_splitting_meV": 0, "conduction_spin_splitting_coefficient_α_eV_Å": 0}, "ground_state": {"method": "r²SCAN+rVV10", "program": "dft", "energy_above_hull_meV_per_atom": 202, "magnetic_order": "none"}, "notes_on_the_results": {"notes": ["Without the coupling, neither edge is a threefold level that lies clear of the other bands, so no split-off energy is given."]}, "run_times": {"this_property": ["r²SCAN single point, 2 runs (54 atoms): 4 s (18 k-points) and 30 s (75 k-points) on 16 vCPUs.", "r²SCAN single point with band energies, 3 runs (54 atoms, 18 k-points): from 18 s (bands at 30 k-points) to 30 s (bands at 77 k-points) on 16 vCPUs (Intel Xeon), summing to 76 s.", "r²SCAN+SOC single point with band energies (54 atoms, 18 k-points, with a search for the band edges over many further k-points): 37 s on 16 vCPUs (Intel Xeon).", "Together these used 39 vCPU-minutes."]}}